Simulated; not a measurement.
{"formula": "Hf5Mn4Ir", "space_group": "P4/mmm", "property": "Mössbauer parameters", "of": {"nucleus": "193Ir"}, "method": {"name": "r²SCAN", "program": "dft", "known_error": "These runs use the DFT code's usual PAW data, as the ground state did."}, "notes": ["The hyperfine field rests on the calculated magnetic order, leaves out its orbital and dipolar parts, which can be as large, and isn't given as a value. It has hardly been tested at this nucleus, and may be several times off.", "Spin–orbit coupling is left out, which can move the gradients at and beside Hf and Ir. In our tests it moved some heavy elements' by next to nothing, and Bi's in Bi₂Se₃ by over half.", "The gradients are those of the magnetic state, whose order, uneven filling of the orbitals or slight distortion can give a site a gradient or an asymmetry that the structure's symmetry forbids.", "The remaining notes are on the crystal's structure and ground state.", "r²SCAN can give a metal moments that are too large, or that the real one lacks, and can choose the wrong order.", "r²SCAN's large moments on Mn made several metals' volumes over 5% too large in our tests."], "structure": {"cell": {"a": 3.195, "c": 16.252}, "sites": [["Hf", "1a", 0, 0, 0], ["Hf", "2g", 0, 0, 0.2095], ["Hf", "2g", 0, 0, 0.3964], ["Mn", "2h", 0.5, 0.5, 0.1025], ["Mn", "2h", 0.5, 0.5, 0.3028], ["Ir", "1d", 0.5, 0.5, 0.5]], "relaxed_in": "r²SCAN", "starting_structure": "a calculated one from the Alexandria database"}, "values": {"sites": {"Ir": {"isomer_shift_mm_per_s": 1.19, "quadrupole_splitting_mm_per_s": -2.75, "Vzz_1e21_V_per_m2": -17.8, "asymmetry": 0, "Vzz_axis": "along c", "contact_hyperfine_field_T": null}}}, "ground_state": {"method": "r²SCAN", "program": "dft", "energy_above_hull_meV_per_atom": 120, "magnetic_order": "antiferromagnetic"}, "notes_on_the_results": {"notes": ["The parameters are for atoms at rest. Velocities are for the γ ray of 73 keV. The splitting has the sign of eQVzz, for the ground level's tabulated quadrupole moment Q of +751 mb (Stone, IAEA, INDC(NDS)-0833, 2021).", "At Ir the calculation gives a contact hyperfine field of zero.", "By Löwdin's projections in the DFT code, Ir's d orbitals hold 7.99 electrons, and dxy + dx²−y² − (dxz + dyz)/2 − dz² is +0.05, with z along the axis of Vzz. These counts move charge from anions to cations, so they compare only between sites with like neighbours, and to about 0.03 electron. A positive imbalance makes Vzz more positive, but uneven p orbitals, which aren't counted, often outweigh it.", "The isomer shift is against Ir metal, from the density at the nucleus by a straight line that is fitted to the measured shifts of 7 sites. So few sites make the known error itself unsure, and five of them are complex ions, which we calculated in salts of our own choice."]}, "run_times": {"this_property": ["r²SCAN single point with electric field gradients (10 atoms, 2,400 k-points, spin-polarised): 5.6 min on 16 vCPUs (Intel Xeon).", "r²SCAN single point with electric field gradients on a coarser k-mesh as a check (10 atoms, 1,176 k-points, spin-polarised): 2.6 min on 16 vCPUs (Intel Xeon).", "r²SCAN single point (10 atoms, 512 k-points, spin-polarised): 2.9 min on 4 vCPUs (AMD EPYC).", "Together these used 2.4 vCPU-hours."]}}